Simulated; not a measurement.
{"guest": "Sb", "face": "ScSi(010)", "about": "Sb in place of Si, from the face inwards. That bears on whether it gathers at the face of a growing film of ScSi, or is buried in it. The face was cut from the crystal with a = 3.98, b = 9.87, c = 3.66 Å, with Sc outermost.", "method": "Plane-wave PAW DFT in VASP 6.6.1, with its usual datasets at 450 eV. rev-vdW-DF2 made the structures, from the proposals of the learned potential PET-MAD. RPBE, BEEF-vdW and r²SCAN+rVV10 are single points on those, with all lengths scaled to each one's own lattice. The face is an ideal one, in a small cell with no other defect, and energies are electronic unless they say otherwise. The slab is Sc24Si24, 12.5 Å thick with its lowest 16 atoms held, in a cell of 0.58 nm² by 26.1 Å. Its k-mesh is 3×3 for structures and 4×4 shifted for energies, which are extrapolated from a Gaussian smearing of 0.2 eV, and have a dipole correction. The slab's runs have no spin, and each state was tested for a magnet from one start in rev-vdW-DF2. Against rev-vdW-DF2's, lengths are +1.2% in RPBE, +0.1% in BEEF-vdW, +0.2% in r²SCAN+rVV10. The guest is counted from SbH3 less 3/2 H2, in the gas, and the atom that it replaces from solid Si, which needn't be in equilibrium with this compound.", "search": "One Si atom was replaced in each of 3 of its planes. At each site, PET-MAD relaxed 32 starts up to 1.5 Å off the site, and DFT the lowest one or two that stayed within 2.4 Å of it and left the other atoms on theirs. Any structure in which whole planes of the film had slid was set aside, even if lower, since these values are for the unfaulted film. The guest may be lower between the atoms, on top of the face, or where a neighbour has filled the site, none of which is sought here, and nor is any barrier.", "known_errors": ["Our check against measurements, mostly quoted ones, had only lone atoms in pure metals, with no halogen and only two on a lattice site. It added the interstitials' zero-point energies. For the deepest H's energy against the enthalpy of solution in the bulk, in 14 cases (H), rev-vdW-DF2 was off by a mean 0.11 eV (24% of their mean size), and by 21% in the changes between them, which met our mark. The first figure is 42% in RPBE, 52% in BEEF-vdW and 23% in r²SCAN+rVV10. For the face's state against the deepest, beside the enthalpy of segregation, in 15 cases (C, S, Si and H), rev-vdW-DF2 was off by a mean 0.29 eV (23% of their mean size), and by 56% in the changes between them, which missed our mark. The first figure is 25% in RPBE, 25% in BEEF-vdW and 30% in r²SCAN+rVV10. Those on a lattice site were off by 0.70 eV (50%) and 0.75 eV (79%), against measurements that we had marked beforehand as weak.", "In random samples, the differences between a case's states and tops moved by a mean 0.01 eV (1% of their mean size) and at most 0.10 eV, in 174 cases, with two more k-points each way in rev-vdW-DF2. Lone atoms' formation energies then moved by a mean 0.01 eV (1% of their mean size) and at most 0.14 eV, in 171 cases. The Bader charges' grid wasn't tested.", "Our DFT code, a second code with its own datasets, differed on the energies between states and tops by a mean 0.02 eV (1% of their mean size) and at most 0.14 eV, in 122 cases, and in r²SCAN+rVV10 by a mean 0.02 eV (1% of their mean size) and at most 0.15 eV, in 122 cases. It didn't repeat the formation energies.", "On lattice sites, a larger slab moved those differences in rev-vdW-DF2 by a mean 0.11 eV (13% of their mean size) and at most 0.53 eV, in 18 cases, and the formation energies by a mean 0.09 eV (5% of their mean size) and at most 0.59 eV, in 20 cases.", "Between the atoms, a larger slab moved those differences in rev-vdW-DF2 by a mean 0.08 eV (4% of their mean size) and at most 0.37 eV, in 9 cases, and the formation energies by a mean 0.05 eV (4% of their mean size) and at most 0.20 eV, in 9 cases.", "With three times the starts, on the same potential, 1 of 119 states and 1 of 15 tops were new or over 0.05 eV lower."], "sites": [{"site_under_the_outermost_atoms_Å": 0.4, "the_guest_lies": "beside or over the vacancy, rather than in it", "formation_energy_eV": {"rev-vdW-DF2": -1.5, "RPBE": -1.12, "BEEF-vdW": -1.36, "r²SCAN+rVV10": -1.58, "range": "0.46 eV, 33% of their mean size", "signs": "agree"}, "energy_over_that_at_5.4_Å_eV": {"rev-vdW-DF2": -0.78, "RPBE": -0.95, "BEEF-vdW": -0.92, "r²SCAN+rVV10": -0.91, "range": "0.17 eV, 19% of their mean size", "signs": "agree"}, "in_rev-vdW-DF2": {"move_off_the_site_Å": 1.78, "height_over_the_clean_face's_outermost_atoms_Å": 1.39, "nearest_neighbours_Å": {"Sc": [2.92, 2.93, 2.93, 2.93]}, "bader_charge_e": -1.33, "largest_move_of_a_film_atom_Å": 0.12, "it_and_its_neighbours_Å": "Sb 0.00 0.00 1.39; Sc -1.91 -1.79 0.08; Sc 1.91 -1.79 0.08; Sc -1.91 1.79 0.08; Sc 1.91 1.79 0.08"}}, {"site_under_the_outermost_atoms_Å": 2.1, "the_guest_lies": "in the site", "formation_energy_eV": {"rev-vdW-DF2": -0.76, "RPBE": -0.23, "BEEF-vdW": -0.48, "r²SCAN+rVV10": -0.7, "range": "0.53 eV, 98% of their mean size", "signs": "agree"}, "energy_over_that_at_5.4_Å_eV": {"rev-vdW-DF2": -0.04, "RPBE": -0.06, "BEEF-vdW": -0.04, "r²SCAN+rVV10": -0.03, "range": "0.03 eV, of values near zero", "signs": "too near zero to tell"}, "in_rev-vdW-DF2": {"move_off_the_site_Å": 0.11, "height_over_the_clean_face's_outermost_atoms_Å": -2.18, "nearest_neighbours_Å": {"Sc": [2.78, 2.84, 2.84, 2.84, 2.84, 3.0, 3.0], "Si": [2.79, 2.79]}, "bader_charge_e": -1.27, "largest_move_of_a_film_atom_Å": 0.27, "it_and_its_neighbours_Å": "Sb 0.00 0.00 -2.18; Sc 0.00 0.00 -4.96; Si 0.00 1.88 -0.13; Si 0.00 -1.88 -0.13; Sc -2.06 1.90 -2.61; Sc -2.06 -1.90 -2.61; Sc 2.06 1.90 -2.61; Sc 2.06 -1.90 -2.61; Sc 2.00 0.00 0.05; Sc -2.00 0.00 0.05"}}, {"site_under_the_outermost_atoms_Å": 5.4, "the_guest_lies": "in the site", "formation_energy_eV": {"rev-vdW-DF2": -0.72, "RPBE": -0.17, "BEEF-vdW": -0.44, "r²SCAN+rVV10": -0.67, "range": "0.55 eV, 110% of their mean size", "signs": "agree"}, "in_rev-vdW-DF2": {"move_off_the_site_Å": 0.18, "height_over_the_clean_face's_outermost_atoms_Å": -5.21, "nearest_neighbours_Å": {"Si": [2.67, 2.67], "Sc": [2.79, 2.84, 2.84, 2.84, 2.84, 3.08, 3.08]}, "bader_charge_e": -1.24, "largest_move_of_a_film_atom_Å": 0.21, "it_and_its_neighbours_Å": "Sb 0.00 0.00 -5.21; Si 0.00 -1.90 -7.08; Si 0.00 1.90 -7.08; Sc 0.00 0.00 -2.41; Sc 2.06 -1.90 -4.75; Sc 2.06 1.90 -4.75; Sc -2.06 1.90 -4.75; Sc -2.06 -1.90 -4.75; Sc -1.99 0.00 -7.56; Sc 1.99 0.00 -7.56"}}], "doubts": ["Some of these results are doubtful; see the notes after them."], "notes_on_the_results": {"doubts": ["The state at 0.4 Å may be a magnet, as its test with spin gave no usable energy.", "The state at 5.4 Å may be a magnet, as its test with spin gave no usable energy."]}, "run_times": ["rev-vdW-DF2 single points on a crystal at several volumes in VASP, 2 runs (2 to 4 atoms): 395 to 665 s each on 16 vCPUs (AMD EPYC).", "RPBE single points on a crystal at several volumes in VASP, 2 runs (2 to 4 atoms): 23 to 237 s each on 16 vCPUs (AMD EPYC).", "BEEF-vdW single points on a crystal at several volumes in VASP, 2 runs (2 to 4 atoms): 395 to 801 s each on 16 vCPUs (AMD EPYC, Intel Xeon).", "r²SCAN+rVV10 single points on a crystal at several volumes in VASP, 2 runs (2 to 4 atoms): 367 to 716 s each on 16 vCPUs (AMD EPYC, Intel Xeon).", "a search with the learned potential PET-MAD, 4 runs (48 atoms): 35 to 58 s each on 16 vCPUs (AMD EPYC).", "rev-vdW-DF2 relaxation of a slab in VASP, with the learned potential PET-MAD choosing the steps, 6 runs (48 atoms): 479 to 1,069 s each on 16 vCPUs (AMD EPYC, Intel Xeon).", "rev-vdW-DF2 single point on a slab in VASP, with Bader's charges by critic2, 4 runs (48 atoms): 359 to 518 s each on 16 vCPUs (AMD EPYC, Intel Xeon).", "RPBE, BEEF-vdW and r²SCAN+rVV10 single points on a slab in VASP, 4 runs (48 atoms): 854 to 1,843 s each on 16 vCPUs (AMD EPYC, Intel Xeon).", "rev-vdW-DF2 test for spin in VASP, 4 runs (48 atoms): 1,075 to 5,494 s each on 16 vCPUs (AMD EPYC, Intel Xeon).", "rev-vdW-DF2 relaxation of a molecule, and its single points in four functionals, in VASP, 2 runs (2 to 4 atoms): 132 to 213 s each on 16 vCPUs (AMD EPYC)."]}